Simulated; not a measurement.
{"material": "amorphous SiO₂/largely crystalline HfO₂ with an oxide layer of 50% Mg and 50% Sr, at 10.9×10¹⁴ cations/cm²", "family": "thinner and thicker dipole layers between amorphous silica and largely crystalline hafnia", "design": {"dopant": "Mg", "codopant": "Sr", "share": 50, "cations": 12}, "added_cations_1e14_per_cm2": {"Mg": 5.44, "Sr": 5.44}, "method": "Learned potentials made this structure. NEP89 quenched the two films, and PET-MAD relaxed them, and then, with every mass set to 25 u, melted the middle of the stack at 5000 K, held it at 3200 K for 4.5 ps, cooled it to 1400 K in 9 ps and then to 100 K, and relaxed it. r²SCAN at 500 eV (PAW, Γ point, dipole correction) then relaxed it for up to 12 steps, towards 0.12 eV/Å. Atoms tagged 0 stayed where the potentials put them, and those tagged 2 moved as one body. The undoped stacks' and crystalline oxides' values were calculated beforehand in the DFT code, with the same PAW files. A threshold shift is the vacuum step of a blank, which is the same stack with a layer of HfO₂, less this stack's. The blank's layer has as many cations as this one. What HSE06 adds to the blank is taken from a blank with eight. No cell was tested for whether bonds still join the silica to the hafnia.", "check_against_measurements": "At this dose the method failed its check. With La, Al and Y, mean shifts from the blank were 0.37 V off, where predicting no shift gives 0.29, though the three came out in the measured order. From the stack with no layer, which wasn't the check's zero, they were 0.20 V off. The measured values were interpolated or scaled from other doses, and the other elements and quantities are unchecked at this one. Measured with Mg alone, in other stacks: −0.2 V (Ritzenthaler et al., ICICDT 2015) and −0.5 V (Sato et al., VLSI Symposium 2008), both at unknown doses. Measured with Sr alone, in other stacks: the most negative of five caps of unknown dose (Kirsch et al., Applied Physics Letters, 2008), whose shifts were 0.25 to 0.6 V in size (Sivasubramani et al., VLSI Symposium 2007).", "limits": "There is no silicon channel, gate metal or fixed charge, and the layer was put at the interface by hand. The potentials have no explicit long-range electrostatics. PET-MAD's energies favour large dipoles more than r²SCAN's do, so it probably exaggerates differences between layers. The slab's free faces can set its gap. The melt's height is fixed by an assumed volume for each oxide, which the added thickness mostly repeats.", "note": "This is one small glass. Its step scatters from glass to glass by 0.6 to 1.2 V, depending on the layer, so only the mean of many is a prediction. A state's shares are as the DFT code divides it among the atoms, and another division would give other shares.", "zero_of_the_shifts": "The blank only adds HfO₂ to HfO₂, which should shift nothing, yet its vacuum step lies 0.41 ± 0.05 V from that of the stack with no layer, for an unknown cause. So the zero of these shifts is unsure by about that much, and those from the blank were mostly more negative than the measured ones.", "threshold_shift_of_all_cells_V": {"mean": -1.234, "standard_error": 0.091, "cells": 128, "mean_from_the_stack_with_no_layer": -0.824}, "r2SCAN": {"vacuum_step_hafnia_less_silica_eV": 1.322, "slab_gap_eV": 2.373, "highest_filled_state_shares": {"Si": 0.0, "O": 0.94, "Hf": 0.02, "Mg": 0.02, "Sr": 0.01}, "lowest_empty_state_shares": {"Si": 0.35, "O": 0.64, "Hf": 0.0, "Mg": 0.0, "Sr": 0.02}, "threshold_shift_V": -3.009, "largest_force_left_eV_per_angstrom": 0.079, "dopants": {"Mg": {"effective_coordination_number": 4.27, "oxygen_bond_angstrom": 1.978, "share_of_its_oxygens_on_Si": 0.32, "share_of_its_oxygens_on_Hf": 0.68}, "Sr": {"effective_coordination_number": 5.21, "oxygen_bond_angstrom": 2.522, "share_of_its_oxygens_on_Si": 0.59, "share_of_its_oxygens_on_Hf": 0.41}}, "Si_O_Si_bridges": 42, "oxygens_on_one_Si": 12, "O_O_bonds": 0}, "structure_from_the_learned_potentials": {"cell_angstrom": [10.5, 10.5, 29.0], "elements": "Si O Si O O O O O O Si O O O O Si Si O Si O Si O O O O Si O Si Si O O Si O O Si Si Si O O O Si O Si O O O Si Si Si Si O O O O O O O O O O O Si Si O O Si O O Si O O O O Hf O O O O O O O O O O O Hf Hf Hf O Hf O O O O O Hf Hf O O Hf O Hf O O O Hf O O O O Hf Hf O O Hf O O O O Hf Hf O O Hf Hf O O Hf O O Hf O O O Hf Hf O O O Hf O Hf O Hf O O O Mg O O Mg O O Sr Mg O O O O Mg Sr Sr O Sr Mg Sr O Sr Mg", "tags": "111010101100101011100001100001100000100110101101111001101110001000011100111121222112111212221112212122221211222122212111211211122111122112212222111111111111111111111111", "positions_angstrom": [[6.073, 8.329, 11.517], [0.101, 1.028, 10.226], [3.655, 8.948, 15.807], [9.895, 1.526, 5.952], [7.556, 7.623, 11.632], [2.95, 8.216, 5.23], [6.954, 1.956, 10.8], [3.954, 6.67, 8.655], [0.575, 1.847, 12.833], [10.009, 1.607, 11.693], [7.539, 0.433, 5.184], [5.524, 9.154, 5.155], [4.918, 7.597, 12.354], [8.316, 4.594, 7.596], [7.405, 0.423, 11.161], [4.426, 3.384, 8.478], [3.411, 0.874, 11.321], [7.058, 5.087, 8.512], [1.994, 2.726, 10.08], [0.412, 2.685, 6.495], [1.203, 8.597, 7.142], [1.874, 0.763, 8.12], [1.94, 2.366, 6.079], [10.155, 6.615, 11.487], [8.927, 7.234, 12.531], [10.326, 4.081, 5.93], [7.068, 9.426, 5.625], [8.041, 10.284, 8.225], [0.317, 2.795, 8.124], [6.537, 6.674, 8.26], [3.304, 2.454, 11.045], [9.375, 7.399, 7.176], [2.1, 6.208, 6.724], [9.219, 7.242, 5.558], [4.06, 9.236, 5.885], [2.875, 1.327, 6.93], [2.816, 9.213, 14.418], [3.12, 4.274, 8.15], [8.546, 5.795, 5.233], [7.825, 4.503, 13.885], [6.304, 9.943, 11.849], [1.636, 7.568, 5.952], [8.561, 5.859, 13.345], [5.764, 4.244, 8.125], [7.441, 4.612, 10.029], [7.673, 3.4, 11.11], [8.265, 1.59, 6.061], [5.214, 7.666, 8.465], [0.856, 7.134, 10.487], [4.501, 3.052, 10.058], [7.696, 10.154, 9.755], [0.289, 7.352, 5.025], [3.415, 0.221, 5.886], [2.024, 7.849, 11.329], [5.451, 8.435, 9.888], [9.588, 9.929, 7.889], [9.423, 8.299, 13.572], [9.271, 3.078, 11.312], [8.773, 0.577, 12.015], [7.849, 1.303, 7.64], [10.303, 8.498, 7.939], [2.657, 5.803, 8.199], [1.53, 6.055, 9.396], [7.112, 9.356, 7.257], [8.732, 4.411, 6.052], [4.313, 8.902, 7.436], [8.168, 8.371, 5.024], [1.036, 1.826, 9.176], [2.998, 9.425, 17.269], [0.14, 8.221, 9.488], [4.19, 2.051, 7.576], [7.878, 3.098, 5.559], [2.339, 6.057, 15.987], [4.455, 3.297, 20.042], [9.666, 0.572, 18.338], [9.499, 5.976, 18.381], [0.786, 4.316, 23.975], [4.171, 0.784, 20.303], [4.288, 4.316, 23.975], [0.787, 9.565, 23.976], [9.539, 1.907, 21.966], [7.784, 3.262, 20.143], [5.108, 9.631, 15.636], [7.788, 9.564, 23.975], [7.757, 10.095, 18.035], [4.386, 4.822, 18.671], [6.12, 7.564, 19.783], [4.289, 9.564, 23.975], [2.53, 7.37, 19.836], [6.038, 9.882, 22.156], [6.036, 1.909, 21.966], [9.539, 9.881, 22.155], [7.812, 6.026, 20.356], [6.178, 6.108, 18.353], [0.699, 4.65, 18.512], [2.537, 8.414, 23.546], [4.284, 7.124, 23.913], [2.208, 1.37, 18.006], [9.539, 3.165, 23.548], [0.822, 8.499, 19.258], [4.288, 5.75, 22.445], [7.79, 4.315, 23.976], [7.79, 7.123, 23.916], [4.289, 1.875, 23.922], [7.831, 4.694, 18.799], [2.538, 4.634, 22.157], [2.602, 3.77, 18.621], [5.772, 0.853, 18.242], [9.539, 4.629, 22.153], [6.038, 3.164, 23.549], [9.539, 8.414, 23.547], [7.756, 0.748, 20.209], [0.788, 7.123, 23.92], [4.29, 0.502, 22.45], [2.532, 7.16, 21.962], [4.258, 6.026, 20.304], [0.789, 1.874, 23.921], [0.474, 10.311, 16.107], [9.55, 1.966, 19.831], [1.082, 10.21, 17.927], [2.54, 1.912, 21.967], [8.524, 8.726, 16.831], [9.614, 7.368, 19.828], [2.538, 3.166, 23.55], [0.825, 6.02, 20.297], [2.514, 6.219, 18.207], [2.526, 2.156, 19.903], [6.039, 4.632, 22.157], [6.039, 7.158, 21.964], [6.033, 2.052, 19.799], [6.068, 8.828, 18.216], [4.177, 8.472, 19.903], [9.436, 3.429, 18.166], [7.789, 0.5, 22.448], [0.788, 5.751, 22.446], [8.024, 8.528, 19.754], [1.265, 4.224, 16.437], [7.788, 1.873, 23.918], [0.79, 0.502, 22.449], [0.873, 0.769, 20.309], [7.79, 5.749, 22.446], [9.541, 7.157, 21.964], [6.038, 8.415, 23.546], [2.539, 9.886, 22.158], [7.576, 0.864, 16.456], [6.175, 3.601, 18.074], [5.656, 0.835, 16.252], [4.043, 4.688, 16.627], [2.538, 5.894, 13.912], [10.041, 8.605, 15.494], [3.212, 3.291, 12.405], [6.58, 4.827, 14.876], [4.68, 5.056, 13.1], [2.87, 2.967, 16.79], [3.962, 7.346, 15.879], [7.024, 3.943, 12.505], [0.661, 3.282, 20.017], [0.848, 7.223, 15.966], [5.588, 3.666, 16.134], [0.593, 4.4, 13.244], [9.592, 1.917, 16.066], [8.978, 3.55, 14.381], [3.029, 9.56, 9.903], [2.911, 7.723, 13.147], [2.855, 1.04, 13.804], [4.353, 2.177, 15.624], [6.467, 7.533, 16.181], [4.439, 9.982, 18.704]]}, "structure_after_r2SCAN": {"cell_angstrom": [10.5, 10.5, 29.0], "elements": "Si O Si O O O O O O Si O O O O Si Si O Si O Si O O O O Si O Si Si O O Si O O Si Si Si O O O Si O Si O O O Si Si Si Si O O O O O O O O O O O Si Si O O Si O O Si O O O O Hf O O O O O O O O O O O Hf Hf Hf O Hf O O O O O Hf Hf O O Hf O Hf O O O Hf O O O O Hf Hf O O Hf O O O O Hf Hf O O Hf Hf O O Hf O O Hf O O O Hf Hf O O O Hf O Hf O Hf O O O Mg O O Mg O O Sr Mg O O O O Mg Sr Sr O Sr Mg Sr O Sr Mg", "tags": "111010101100101011100001100001100000100110101101111001101110001000011100111121222112111212221112212122221211222122212111211211122111122112212222111111111111111111111111", "positions_angstrom": [[6.189, 8.312, 11.355], [0.115, 0.939, 10.164], [3.971, 8.796, 15.214], [9.895, 1.526, 5.952], [7.72, 7.729, 11.286], [2.95, 8.216, 5.23], [6.919, 1.965, 10.767], [3.954, 6.67, 8.655], [0.544, 1.756, 12.746], [9.99, 1.552, 11.598], [7.539, 0.433, 5.184], [5.524, 9.154, 5.155], [5.147, 7.411, 12.141], [8.316, 4.594, 7.596], [7.368, 0.435, 11.147], [4.426, 3.384, 8.478], [3.402, 0.806, 11.166], [7.053, 5.095, 8.496], [1.972, 2.73, 10.083], [0.412, 2.685, 6.495], [1.203, 8.597, 7.142], [1.874, 0.763, 8.12], [1.94, 2.366, 6.079], [10.19, 6.499, 11.371], [9.0, 7.321, 12.288], [10.326, 4.081, 5.93], [7.068, 9.426, 5.625], [8.041, 10.284, 8.225], [0.317, 2.795, 8.124], [6.524, 6.665, 8.191], [3.31, 2.393, 11.013], [9.375, 7.399, 7.176], [2.1, 6.208, 6.724], [9.219, 7.242, 5.558], [4.06, 9.236, 5.885], [2.875, 1.327, 6.93], [3.057, 9.071, 13.89], [3.12, 4.274, 8.15], [8.546, 5.795, 5.233], [8.048, 4.637, 13.7], [6.301, 9.912, 11.802], [1.636, 7.568, 5.952], [8.365, 6.171, 13.251], [5.764, 4.244, 8.125], [7.462, 4.623, 9.988], [7.722, 3.378, 11.021], [8.265, 1.59, 6.061], [5.215, 7.661, 8.43], [0.872, 7.081, 10.407], [4.494, 3.04, 10.045], [7.695, 10.181, 9.74], [0.289, 7.352, 5.025], [3.415, 0.221, 5.886], [2.093, 7.805, 11.122], [5.491, 8.491, 9.781], [9.588, 9.929, 7.889], [9.593, 8.463, 13.172], [9.311, 3.003, 11.093], [8.732, 0.594, 11.992], [7.849, 1.303, 7.64], [10.303, 8.498, 7.939], [2.657, 5.803, 8.199], [1.484, 5.991, 9.319], [7.112, 9.356, 7.257], [8.732, 4.411, 6.052], [4.313, 8.902, 7.436], [8.168, 8.371, 5.024], [1.034, 1.815, 9.174], [3.303, 9.325, 16.64], [0.12, 8.197, 9.468], [4.19, 2.051, 7.576], [7.878, 3.098, 5.559], [2.549, 6.025, 15.43], [4.691, 3.3, 19.339], [9.962, 0.601, 17.601], [9.751, 5.927, 17.608], [1.065, 4.294, 23.205], [4.469, 0.782, 19.533], [4.567, 4.294, 23.205], [1.066, 9.543, 23.205], [9.818, 1.885, 21.196], [8.086, 3.249, 19.411], [5.414, 9.453, 14.956], [8.067, 9.542, 23.204], [8.05, 10.069, 17.467], [4.633, 4.812, 17.966], [6.371, 7.527, 19.072], [4.568, 9.542, 23.205], [2.809, 7.395, 19.117], [6.318, 9.86, 21.385], [6.315, 1.887, 21.196], [9.818, 9.859, 21.384], [8.095, 6.008, 19.578], [6.429, 6.083, 17.622], [0.929, 4.615, 17.839], [2.816, 8.392, 22.776], [4.564, 7.102, 23.143], [2.567, 1.338, 17.265], [9.818, 3.143, 22.778], [1.111, 8.499, 18.548], [4.567, 5.728, 21.675], [8.069, 4.293, 23.206], [8.069, 7.101, 23.146], [4.568, 1.853, 23.152], [8.094, 4.685, 18.06], [2.817, 4.612, 21.387], [2.846, 3.763, 17.896], [6.092, 0.859, 17.487], [9.818, 4.607, 21.383], [6.317, 3.142, 22.778], [9.818, 8.392, 22.776], [8.034, 0.726, 19.412], [1.067, 7.101, 23.149], [4.568, 0.48, 21.68], [2.811, 7.138, 21.191], [4.541, 6.031, 19.558], [1.068, 1.852, 23.151], [0.863, 10.355, 15.433], [9.815, 1.99, 19.088], [1.368, 10.236, 17.325], [2.819, 1.89, 21.197], [9.028, 8.577, 16.536], [9.847, 7.384, 18.996], [2.817, 3.144, 22.78], [1.067, 6.016, 19.505], [2.839, 6.191, 17.517], [2.828, 2.155, 19.164], [6.318, 4.61, 21.387], [6.318, 7.136, 21.193], [6.295, 2.057, 19.069], [6.367, 8.815, 17.51], [4.457, 8.476, 19.195], [9.715, 3.39, 17.438], [8.068, 0.478, 21.678], [1.067, 5.729, 21.675], [8.238, 8.521, 19.169], [1.527, 4.176, 15.692], [8.067, 1.851, 23.147], [1.069, 0.48, 21.678], [1.191, 0.727, 19.494], [8.069, 5.727, 21.676], [9.82, 7.135, 21.193], [6.317, 8.393, 22.775], [2.818, 9.864, 21.388], [7.9, 0.579, 15.684], [6.414, 3.557, 17.499], [5.983, 0.65, 15.495], [4.317, 4.564, 15.873], [2.717, 5.814, 13.382], [10.353, 8.634, 15.014], [3.207, 3.167, 12.39], [6.919, 4.774, 14.822], [4.823, 4.815, 13.216], [3.136, 2.934, 16.102], [4.273, 7.192, 15.23], [7.18, 3.963, 12.424], [0.935, 3.261, 19.319], [1.087, 7.198, 15.373], [5.871, 3.409, 15.682], [0.935, 4.292, 12.959], [9.831, 1.818, 15.353], [9.327, 3.785, 13.993], [3.008, 9.538, 9.792], [3.207, 7.564, 12.735], [2.713, 0.844, 13.708], [4.661, 2.034, 15.002], [6.882, 7.477, 15.534], [4.751, 9.978, 17.993]]}, "run_times": ["melt and quench of 2 cells with the learned potential PET-MAD, 64 runs (168 atoms): 3,238 to 5,884 s each on 4 vCPUs (AMD EPYC, Intel Xeon).", "r²SCAN relaxation, 128 runs (168 atoms): 125 to 979 s each on 16 vCPUs (AMD EPYC, Intel Xeon).", "HSE06 single point, 4 runs (168 atoms): 448 to 914 s each on 16 vCPUs (AMD EPYC, Intel Xeon)."]}